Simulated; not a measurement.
{"formula": "Sc4CoCu3", "space_group": "P4/mmm", "property": "magnetic moments under pressure", "method": {"name": "r²SCAN, from cells of slightly less and more volume with the shape and atoms relaxed, at 0 K", "program": "dft", "known_error": "In our tests of r²SCAN on three strongly magnetic metals, the net moment's fall with pressure was within 12% of the measured one in two of them, but three times too small in YFe₂, and in 29 crystals whose d ln m/d ln V was 1 or more, another meta-GGA found no magnetic order in half, and typically differed by a factor of two in the rest."}, "notes": ["The remaining notes are on the crystal's structure and ground state.", "r²SCAN puts the magnetic metals Cr, Fe and Co too low in energy beside many of their compounds, so one that has been made can seem unstable, most of all where that element is among its competing phases.", "r²SCAN can give a metal moments that are too large, or that the real one lacks, and can choose the wrong order."], "structure": {"cell": {"a": 3.211, "c": 12.905}, "sites": [["Sc", "2g", 0, 0, 0.1183], ["Sc", "2g", 0, 0, 0.3735], ["Co", "1c", 0.5, 0.5, 0], ["Cu", "1d", 0.5, 0.5, 0.5], ["Cu", "2h", 0.5, 0.5, 0.2465]], "relaxed_in": "r²SCAN", "starting_structure": "a calculated one from the Alexandria database"}, "values": {"log_moment_slope_with_log_volume": 1.6, "hydrostatic_bulk_modulus_GPa": 96.3}, "ground_state": {"method": "r²SCAN", "program": "dft", "energy_above_hull_meV_per_atom": 1, "magnetic_order": "ferromagnetic"}, "notes_on_the_results": {"notes": ["With 2% less and more volume (steps of 0.02 in ln V), and the shape and atoms relaxed, in the same magnetic order, the pressure changes by +2.01 and −1.85 GPa, which is a bulk modulus of 96.3 GPa. Each 1% of volume changes a by 0.33% and c by 0.34%.", "The integral of the spin density's size, which is 0.30 μB per atom, changes by −3.24% when squeezed and by +3.14% when stretched, so d ln m/d ln V is 1.60. The net moment changes by −0.009 and +0.009 μB per formula unit."]}, "run_times": {"this_property": ["r²SCAN relaxation in a fixed cell, 5 runs (8 atoms, 676 k-points, spin-polarised): from 12 s (1 step) to 24 s (3 steps) on 16 vCPUs (AMD EPYC), summing to 91 s."]}}